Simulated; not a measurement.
{"formula": "Zr4CoCu", "space_group": "P4/mcc", "property": "magnetocrystalline anisotropy and orbital moments", "method": {"name": "r²SCAN with spin–orbit coupling, in the projected form, by second variation, summed by tetrahedra", "program": "dft", "known_error": "On 20 ferromagnetic metals in our tests, given their measured structures and orders, it had the measured easy direction for 16 and the anisotropy constant within a factor of two for 10, but another order can reverse its sign. r²SCAN has no unique form for spins that can tilt. On 60 random magnets with small cells, in the DFT code but with smearing, older PAW data and coarser k-meshes, the spin–orbit part in its multicollinear form, which we trust less, differed from the projected form's by a median of 21%, and had the other sign for 6. In the projected form, second variation came within 10% of self-consistent runs for 56 of the 58 of those that had both."}, "notes": ["In the calculated order, spins are opposed in half of the Co–Co pairs at 2.68 Å. The real crystal's pattern can be another.", "The anisotropy is for 0 K, and includes the dipolar energy. We haven't tested the orbital moments against measurements.", "The remaining notes are on the crystal's structure and ground state.", "r²SCAN puts the magnetic metals Cr, Fe and Co too low in energy beside many of their compounds, so one that has been made can seem unstable, most of all where that element is among its competing phases."], "caution": "The crystal's structure or ground state is in some doubt; see the notes after the results.", "structure": {"cell": {"a": 6.472, "c": 5.36}, "sites": [["Zr", "8m", 0.1564, 0.3257, 0], ["Co", "2a", 0, 0, 0.25], ["Cu", "2c", 0.5, 0.5, 0.25]], "relaxed_in": "r²SCAN", "starting_structure": "a calculated one from the Alexandria database"}, "values": {"anisotropy_constant_MJ_per_m3": -0.023, "anisotropy_energy_meV_per_magnetic_atom": -0.016, "easy_plane_at_right_angles_to": "c", "direction_is_clear_of_the_k_point_error": true, "orbital_moments_μB": {"spins along c": {"Co": 0.02}, "spins along a": {"Co": 0.014}}}, "ground_state": {"method": "r²SCAN", "program": "dft", "energy_above_hull_meV_per_atom": 29, "magnetic_order": "antiferromagnetic", "kind_of_order_is_decided_in_this_method": false}, "notes_on_the_results": {"notes": ["Spin–orbit coupling is added to the collinear state by second variation. In r²SCAN the spin moments within atomic spheres are Co ±0.30 μB.", "The spins lie in the plane at right angles to c. Along c they cost 0.0162 meV per magnetic atom more, so K = −0.0231 MJ/m³, to within about 0.0008 from the k-points and how they are summed.", "In meV per magnetic atom, the energy along a less that along c is made of −0.0171 from spin–orbit coupling in second variation with smearing, +0.0009 from removing the smearing and +0.0001 from the dipolar fields between the atoms (without a sample's shape). Half the change in each element's spin–orbit energy is Zr −0.0060, Co −0.0115, Cu +0.0007. That splits what two elements cause together equally between them, and would add up to the first part if second order were exact.", "Orbital moments are means over a site's atoms, projected on orthogonalised (Löwdin) atomic orbitals, in second variation, and positive where parallel to the atom's spin.", "The dipolar part is summed over the spin density of the run without spin–orbit coupling. It leaves out each atom's field on itself, taking an atom to be all the points that lie nearest to it. With touching spheres as the atoms, it would be +0.0002 meV per magnetic atom, in place of +0.0001.", "In its projected form, r²SCAN sees the spin density only along the direction that is being tested, so a tilt of the spins away from that direction has no exchange field.", "The finest k-mesh has 1,000 points. The directions' energies are summed on it by tetrahedra, which have no smearing but converge more slowly with the k-mesh. The density, the spin and orbital moments and the elements' shares have a Gaussian smearing of 0.1 eV. The PAW data and the cutoff, of 561 eV, are the defaults of the DFT code.", "The remaining notes are on the crystal's structure and ground state.", "The magnetic order is undecided, since the lowest states are too close to rank with confidence. DFT often gives a metal weak moments that the real one lacks, so this one's may not be real."]}, "run_times": {"this_property": ["r²SCAN single point (24 atoms, 5×5×5 k-mesh, spin-polarised): 73 s on 8 vCPUs (Intel Xeon).", "NumPy and SciPy, dipolar sum over the spin density: 18 s on 8 vCPUs (Intel Xeon).", "r²SCAN single point with force-theorem magnetic anisotropy, continued from the converged state (24 atoms, 5×5×5 k-mesh, 10×10×10 k-mesh for the non-self-consistent bands, spin-polarised): 12 min on 8 vCPUs (Intel Xeon).", "Together these used 1.9 vCPU-hours."]}}